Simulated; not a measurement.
{"formula": "KNiF3", "space_group": "Pm-3m", "property": "relaxed structure and ground state", "method": {"name": "PBE+D3", "program": "dft", "in_general": "The crystal is relaxed with density functional theory in a plane-wave PAW code, using PBE+D3, with spin. That is PBE, a GGA functional, with the D3(BJ) correction for dispersion forces. DFT starts from a learned potential's guess (PET-MAD or PET-OMat) where that lies near the starting structure, and from the starting structure too where the guess goes far. A few collinear magnetic orders are tried wherever a moment survives, and the relaxation keeps the starting symmetry unless such an order lowers it. All this is at 0 K, for perfectly ordered crystals, without zero-point energy, spin–orbit coupling or a Hubbard U."}, "structure": {"cell": {"a": 4.029}, "sites": [["K", "1a", 0, 0, 0], ["Ni", "1b", 0.5, 0.5, 0.5], ["F", "3c", 0, 0.5, 0.5]], "relaxed_in": "PBE+D3", "starting_structure": "a measured one from the Crystallography Open Database", "before_relaxation": {"space_group": "Pm-3m", "cell": {"a": 4}, "sites": [["K", "1a", 0, 0, 0], ["Ni", "1b", 0.5, 0.5, 0.5], ["F", "3c", 0, 0.5, 0.5]]}}, "values": {"volume_Å3_per_atom": 13.08, "density_g_per_cm3": 3.93, "formation_energy_eV_per_atom": -2.231, "band_gap_eV": 1.55, "least_direct_gap_eV": 1.57, "magnetic_order": "antiferromagnetic", "net_spin_moment_μB_per_formula_unit": 0.0, "largest_atomic_spin_moment_μB": 1.55}, "measured": ["Measured at an unlisted temperature: a = 4.000 Å (Wyckoff, The Structure of Crystals, second edition, 1931; COD 5910032). Cells that old were often given in kX units, and so may be 0.2% too short. The relaxed volume is 2.2% larger."], "notes_on_the_results": {"notes": ["Relaxed KNiF₃: space group Pm-3m, 5 atoms in the primitive cell, 13.08 Å³ per atom, 3.93 g/cm³", "Neighbours: K has 12 F at 2.85 Å [KF₁₂ cuboctahedron]. Ni has 6 F at 2.01 Å [NiF₆ octahedron]. F has 2 Ni at 2.01 Å (180° apart) and 4 K at 2.85 Å. The shortest K–Ni distance is 3.49 Å.", "Formation energy: −2.231 eV per atom, from bcc K (space group Im-3m), ferromagnetic fcc Ni (space group Fm-3m) and F₂ molecules.", "Magnetism: antiferromagnetic, with no net moment. Spins are opposed in all of the Ni–Ni pairs at 4.03 Å and in none at 5.70 Å. The spins form alternating (111) layers, 2.3 Å apart. The pairs that F bridges at over 140° are Ni–F–Ni at 4.03 Å (180°), all opposed. The moments within atomic spheres, whose radii are about 0.4 of each atom's shortest bond and so grow with it, are Ni ±1.55 μB.", "This is the lowest state found from five collinear starts. On the structure relaxed from parallel spins, rougher runs with fewer k-points give the states these energies in meV per Ni, by the share of Ni–Ni pairs that are opposed: this order (all at 4.05 Å), −195; 2/3 at 4.05 Å, −136; 1/3 at 4.05 Å, −71; parallel, 0. With each relaxed and with the full k-points, this state lies 198 meV per Ni below parallel spins. The list leaves out the state without moments, which lies at +458.", "Band gap (PBE+D3): 1.55 eV, indirect. The least direct gap is 1.57 eV. That is in the zone of the magnetic cell, which is twice as large as the crystal's primitive cell and folds its bands."]}, "run_times": {"this_calculation": ["PBE+D3 single point, 9 runs: from 3 s (5 atoms, 256 k-points, spin-polarised, light settings) to 8 s (10 atoms, 128 k-points, spin-polarised, light settings) on 4 vCPUs, summing to 46 s.", "PBE+D3 relaxation, 2 runs (spin-polarised): 4 s (5 atoms, 7×7×7 k-mesh, 4 steps) and 5 s (10 atoms, 4×4×4 k-mesh, 6 steps) on 4 vCPUs (AMD EPYC).", "PBE+D3 single point with band energies, 2 runs (10 atoms, 7×7×7 k-mesh, spin-polarised): 5 s (bands at 6 k-points) and 11 s (bands at 33 k-points) on 4 vCPUs.", "s-dftd3, D3 dispersion energies at several volumes (5 atoms): 2 s on 4 vCPUs (AMD EPYC).", "Together these used 4.9 vCPU-minutes."]}}